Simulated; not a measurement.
{"material": "amorphous SiO₂/largely crystalline HfO₂ with an oxide layer of 50% Dy and 50% Zr, at 10.9×10¹⁴ cations/cm²", "family": "thinner and thicker dipole layers between amorphous silica and largely crystalline hafnia", "design": {"dopant": "Dy", "codopant": "Zr", "share": 50, "cations": 12}, "added_cations_1e14_per_cm2": {"Dy": 5.44, "Zr": 5.44}, "method": "Learned potentials made this structure. NEP89 quenched the two films, and PET-MAD relaxed them, and then, with every mass set to 25 u, melted the middle of the stack at 5000 K, held it at 3200 K for 4.5 ps, cooled it to 1400 K in 9 ps and then to 100 K, and relaxed it. r²SCAN in our DFT code at 500 eV (PAW, Γ point, dipole correction) then relaxed it for up to 12 steps, towards 0.12 eV/Å. Atoms tagged 0 stayed where the potentials put them, and those tagged 2 moved as one body. The undoped stacks' and crystalline oxides' values were calculated beforehand in our DFT code, with the same PAW files. A threshold shift is the vacuum step of a blank, which is the same stack with a layer of HfO₂, less this stack's. The learned potential is poor for open 4f shells, so it melted Y in place of Dy, and only the DFT relaxation tells the two apart. There Dy is trivalent, with its 4f electrons held in the core, so their levels are left out of the gap. The blank's layer has as many cations as this one. What HSE06 adds to the blank is taken from a blank with eight. No cell was tested for whether bonds still join the silica to the hafnia.", "check_against_measurements": "At this dose the method failed its check. With La, Al and Y, mean shifts from the blank were 0.37 V off, where predicting no shift gives 0.29, though the three came out in the measured order. From the stack with no layer, which wasn't the check's zero, they were 0.20 V off. The measured values were interpolated or scaled from other doses, and the other elements and quantities are unchecked at this one. Measured with Dy alone, in other stacks: about −0.25 V from a 1 nm cap, of which an unknown share reached the interface (Van Elshocht et al., Journal of Vacuum Science and Technology B 27, 209, 2009). No measured shift was compared for Zr.", "limits": "There is no silicon channel, gate metal or fixed charge, and the layer was put at the interface by hand. The potentials have no explicit long-range electrostatics. PET-MAD's energies favour large dipoles more than r²SCAN's do, so it probably exaggerates differences between layers. The slab's free faces can set its gap. The melt's height is fixed by an assumed volume for each oxide, which the added thickness mostly repeats.", "note": "This is one small glass. Its step scatters from glass to glass by 0.6 to 1.2 V, depending on the layer, so only the mean of many is a prediction. A state's shares are as our DFT code divides it among the atoms, and another division would give other shares.", "caution": "Some of these results are doubtful; see the notes after them.", "zero_of_the_shifts": "The blank only adds HfO₂ to HfO₂, which should shift nothing, yet its vacuum step lies 0.41 ± 0.05 V from that of the stack with no layer, for an unknown cause. So the zero of these shifts is unsure by about that much, and those from the blank were mostly more negative than the measured ones. This layer's mean shift is negative from the blank and positive from the stack with no layer, so the calculation doesn't show which way it moves a threshold.", "threshold_shift_of_all_cells_V": {"mean": -0.297, "standard_error": 0.068, "cells": 128, "mean_from_the_stack_with_no_layer": 0.113}, "r2SCAN": {"vacuum_step_hafnia_less_silica_eV": 0.029, "slab_gap_eV": 3.743, "highest_filled_state_shares": {"Si": 0.0, "O": 0.95, "Hf": 0.05, "Dy": 0.0, "Zr": 0.0}, "lowest_empty_state_shares": {"Si": 0.03, "O": 0.38, "Hf": 0.0, "Dy": 0.03, "Zr": 0.55}, "threshold_shift_V": -1.643, "largest_force_left_eV_per_angstrom": 0.083, "dopants": {"Dy": {"effective_coordination_number": 5.33, "oxygen_bond_angstrom": 2.238, "share_of_its_oxygens_on_Si": 0.36, "share_of_its_oxygens_on_Hf": 0.36}, "Zr": {"effective_coordination_number": 5.04, "oxygen_bond_angstrom": 2.059, "share_of_its_oxygens_on_Si": 0.28, "share_of_its_oxygens_on_Hf": 0.4}}, "Si_O_Si_bridges": 42, "oxygens_on_one_Si": 12, "O_O_bonds": 0}, "structure_from_the_learned_potentials": {"cell_angstrom": [10.5, 10.5, 30.0], "elements": "Si O Si O O Si Si O Si O O O O Si O Si O O O O Si O Si O O Si Si Si O O O O Si O O Si O O O Si O O O Si O Si O O O O O O O Si Si O O O O O O O Si Si Si O Si O O Si O O Hf Hf Hf Hf Hf O O O Hf Hf O Hf Hf O O O O O O Hf O O O O O O Hf Hf O Hf O O O O O O Hf O O O Hf O Hf O Hf Hf O O O O O Hf O Hf O O O O O Hf Hf O Hf Hf O O O O O O O O Dy O Zr O O O O Dy O Dy O Dy Zr O Zr Dy O O Dy O O Zr O O O O O O Zr O O Zr O", "tags": "111100101001000000000101111000010101001010100010101100110001111111110011222122222111221121121212111112121112121222121121221212121221122121112122111111111111111111111111111111111", "positions_angstrom": [[7.271, 4.775, 8.909], [6.047, 0.732, 18.044], [3.03, 2.555, 13.542], [1.726, 2.651, 14.594], [0.617, 8.298, 5.53], [5.634, 7.336, 8.21], [5.997, 4.038, 11.362], [6.863, 6.361, 8.66], [9.902, 9.666, 13.836], [8.092, 10.269, 7.606], [0.619, 5.64, 5.665], [4.937, 7.996, 9.513], [3.835, 1.949, 5.039], [0.667, 4.243, 6.495], [4.625, 6.351, 7.384], [8.202, 0.136, 6.011], [4.425, 3.103, 7.281], [7.179, 9.641, 5.2], [0.771, 4.534, 8.094], [8.822, 2.155, 8.24], [4.677, 1.736, 8.119], [6.05, 4.054, 9.712], [8.435, 2.931, 6.873], [2.483, 9.284, 9.64], [7.29, 3.308, 12.101], [2.289, 5.636, 11.079], [3.498, 2.826, 10.814], [1.352, 7.004, 6.126], [7.817, 1.752, 5.889], [5.42, 7.312, 5.038], [9.778, 3.491, 6.173], [10.485, 8.571, 9.915], [3.579, 0.453, 5.682], [9.703, 2.428, 11.345], [2.006, 3.444, 6.063], [3.612, 8.435, 10.426], [9.753, 10.49, 5.531], [1.272, 7.04, 7.759], [3.161, 6.979, 10.95], [5.799, 8.831, 5.604], [4.382, 9.12, 11.662], [2.869, 7.014, 5.577], [3.79, 1.187, 14.025], [7.788, 0.97, 8.654], [6.238, 1.427, 8.443], [0.658, 9.84, 6.027], [8.47, 4.475, 10.06], [2.009, 0.063, 5.473], [9.437, 6.554, 8.855], [0.725, 9.852, 7.636], [8.238, 0.613, 10.178], [9.624, 10.47, 12.418], [3.978, 0.544, 7.26], [3.627, 3.347, 5.885], [9.17, 7.636, 10.112], [0.446, 0.521, 10.074], [5.976, 8.555, 7.197], [4.214, 4.76, 5.286], [7.401, 4.099, 7.396], [1.696, 5.556, 12.57], [0.163, 0.01, 14.978], [3.786, 1.914, 9.506], [8.776, 3.735, 11.52], [0.454, 6.007, 8.712], [9.641, 0.838, 11.017], [3.045, 4.349, 10.464], [0.926, 9.687, 9.255], [9.331, 4.546, 12.816], [4.566, 9.791, 5.121], [4.319, 6.324, 5.782], [2.509, 2.288, 11.991], [0.963, 5.903, 10.215], [6.769, 4.419, 23.43], [9.356, 2.666, 24.529], [4.106, 9.668, 24.522], [2.379, 4.286, 18.978], [9.359, 9.666, 24.526], [8.21, 0.92, 24.954], [5.36, 6.167, 22.946], [2.638, 6.168, 23.141], [1.522, 4.419, 23.433], [5.21, 6.176, 20.835], [3.447, 3.894, 17.187], [10.329, 2.768, 20.93], [9.356, 6.165, 24.528], [5.4, 4.422, 24.905], [9.237, 7.848, 20.809], [9.204, 4.503, 21.179], [0.15, 7.921, 24.895], [3.643, 10.062, 19.657], [6.524, 6.134, 19.254], [1.523, 7.919, 23.425], [0.974, 9.569, 19.254], [8.208, 4.419, 24.957], [6.5, 3.022, 19.035], [0.149, 4.414, 24.902], [8.124, 7.955, 17.239], [0.931, 2.728, 19.23], [2.388, 8.036, 19.594], [2.192, 0.988, 19.202], [3.09, 8.31, 17.634], [6.772, 7.914, 23.427], [1.363, 6.297, 19.253], [2.636, 2.671, 23.145], [6.508, 0.589, 20.967], [1.278, 4.414, 21.19], [9.076, 5.98, 19.036], [0.111, 2.661, 22.947], [7.669, 4.517, 19.784], [7.89, 6.165, 23.135], [6.557, 7.912, 21.272], [5.357, 2.677, 22.945], [6.773, 0.919, 23.427], [2.635, 9.67, 23.133], [10.187, 9.709, 20.823], [5.399, 0.92, 24.894], [7.657, 1.176, 19.302], [5.266, 9.519, 20.837], [8.21, 7.912, 24.954], [6.482, 4.608, 21.347], [7.885, 2.671, 23.14], [2.959, 7.923, 24.952], [1.304, 0.94, 21.148], [4.106, 2.67, 24.531], [1.204, 7.942, 21.309], [1.52, 0.919, 23.427], [9.212, 1.031, 20.883], [2.959, 0.917, 24.952], [0.383, 7.94, 16.853], [0.108, 9.67, 22.941], [5.4, 7.919, 24.898], [7.787, 7.799, 19.314], [10.091, 2.668, 17.534], [2.959, 4.422, 24.962], [4.108, 6.169, 24.531], [10.48, 6.142, 20.793], [5.358, 9.665, 22.938], [3.599, 0.846, 17.24], [8.97, 2.945, 19.231], [3.938, 7.826, 20.876], [0.115, 6.164, 22.948], [3.832, 5.342, 19.77], [0.15, 0.914, 24.901], [7.882, 9.666, 23.145], [9.762, 6.014, 16.824], [8.656, 9.729, 19.221], [7.226, 8.004, 15.292], [8.547, 9.351, 14.743], [9.054, 3.866, 16.283], [0.783, 5.954, 15.067], [7.769, 8.378, 10.055], [4.609, 9.654, 13.788], [5.927, 5.532, 11.897], [9.701, 9.78, 17.119], [3.716, 3.939, 13.988], [7.532, 4.043, 14.811], [10.428, 6.266, 13.124], [8.079, 6.173, 15.069], [2.458, 4.554, 15.524], [6.391, 7.582, 11.467], [5.961, 8.816, 19.014], [6.32, 8.243, 13.496], [2.106, 0.735, 15.571], [0.904, 1.028, 17.421], [6.053, 3.23, 16.088], [2.079, 7.699, 15.839], [3.466, 2.526, 19.335], [0.155, 8.246, 13.604], [3.388, 6.274, 15.654], [2.798, 9.234, 14.829], [9.189, 6.957, 11.599], [4.871, 2.933, 11.673], [4.759, 9.678, 17.617], [8.704, 1.197, 17.435], [0.957, 4.379, 17.274], [5.065, 2.566, 17.652], [5.548, 9.088, 15.868]]}, "structure_after_r2SCAN": {"cell_angstrom": [10.5, 10.5, 30.0], "elements": "Si O Si O O Si Si O Si O O O O Si O Si O O O O Si O Si O O Si Si Si O O O O Si O O Si O O O Si O O O Si O Si O O O O O O O Si Si O O O O O O O Si Si Si O Si O O Si O O Hf Hf Hf Hf Hf O O O Hf Hf O Hf Hf O O O O O O Hf O O O O O O Hf Hf O Hf O O O O O O Hf O O O Hf O Hf O Hf Hf O O O O O Hf O Hf O O O O O Hf Hf O Hf Hf O O O O O O O O Dy O Zr O O O O Dy O Dy O Dy Zr O Zr Dy O O Dy O O Zr O O O O O O Zr O O Zr O", "tags": "111100101001000000000101111000010101001010100010101100110001111111110011222122222111221121121212111112121112121222121121221212121221122121112122111111111111111111111111111111111", "positions_angstrom": [[7.254, 4.788, 8.878], [5.887, 1.037, 17.657], [3.039, 2.862, 13.34], [1.693, 2.946, 14.33], [0.617, 8.298, 5.53], [5.634, 7.336, 8.21], [6.023, 4.065, 11.33], [6.863, 6.361, 8.66], [9.949, 9.758, 13.661], [8.092, 10.269, 7.606], [0.619, 5.64, 5.665], [4.902, 7.934, 9.506], [3.835, 1.949, 5.039], [0.667, 4.243, 6.495], [4.625, 6.351, 7.384], [8.202, 0.136, 6.011], [4.425, 3.103, 7.281], [7.179, 9.641, 5.2], [0.771, 4.534, 8.094], [8.822, 2.155, 8.24], [4.677, 1.736, 8.119], [6.027, 4.104, 9.688], [8.435, 2.931, 6.873], [2.469, 9.29, 9.562], [7.316, 3.242, 11.965], [2.29, 5.72, 11.049], [3.489, 2.976, 10.692], [1.352, 7.004, 6.126], [7.817, 1.752, 5.889], [5.42, 7.312, 5.038], [9.778, 3.491, 6.173], [10.444, 8.639, 9.906], [3.579, 0.453, 5.682], [9.778, 2.519, 11.216], [2.006, 3.444, 6.063], [3.608, 8.501, 10.387], [9.753, 10.49, 5.531], [1.272, 7.04, 7.759], [3.094, 7.108, 11.015], [5.799, 8.831, 5.604], [4.386, 9.319, 11.496], [2.869, 7.014, 5.577], [3.83, 1.529, 13.825], [7.788, 0.97, 8.654], [6.238, 1.427, 8.443], [0.658, 9.84, 6.027], [8.483, 4.501, 9.956], [2.009, 0.063, 5.473], [9.431, 6.614, 8.783], [0.725, 9.852, 7.636], [8.248, 0.662, 10.172], [9.688, 10.58, 12.284], [3.978, 0.544, 7.26], [3.627, 3.347, 5.885], [9.081, 7.756, 9.962], [0.48, 0.597, 9.97], [5.976, 8.555, 7.197], [4.214, 4.76, 5.286], [7.401, 4.099, 7.396], [1.666, 5.548, 12.514], [0.217, 0.079, 14.797], [3.773, 1.965, 9.468], [8.783, 3.76, 11.402], [0.433, 6.019, 8.702], [9.691, 0.933, 10.913], [3.111, 4.526, 10.322], [0.926, 9.716, 9.235], [9.272, 4.663, 12.641], [4.566, 9.791, 5.121], [4.319, 6.324, 5.782], [2.434, 2.526, 11.824], [0.911, 5.968, 10.227], [6.549, 4.732, 23.02], [9.137, 2.979, 24.118], [3.886, 9.981, 24.111], [2.164, 4.6, 18.63], [9.139, 9.978, 24.116], [7.99, 1.232, 24.544], [5.14, 6.48, 22.535], [2.418, 6.481, 22.731], [1.303, 4.732, 23.022], [5.004, 6.492, 20.429], [3.311, 4.27, 16.851], [10.107, 3.078, 20.533], [9.136, 6.477, 24.118], [5.18, 4.734, 24.495], [9.035, 8.154, 20.467], [8.994, 4.799, 20.807], [-0.07, 8.234, 24.484], [3.444, 10.372, 19.272], [6.325, 6.435, 18.855], [1.303, 8.232, 23.014], [0.732, 9.866, 18.811], [7.988, 4.732, 24.546], [6.31, 3.309, 18.692], [-0.071, 4.727, 24.492], [8.049, 8.212, 16.953], [0.735, 3.016, 18.862], [2.181, 8.33, 19.16], [2.017, 1.312, 18.833], [2.88, 8.68, 17.196], [6.552, 8.226, 23.016], [1.132, 6.611, 18.839], [2.416, 2.984, 22.734], [6.309, 0.886, 20.555], [1.076, 4.732, 20.768], [8.884, 6.28, 18.709], [-0.109, 2.974, 22.536], [7.465, 4.817, 19.41], [7.67, 6.478, 22.724], [6.346, 8.219, 20.87], [5.137, 2.99, 22.535], [6.553, 1.232, 23.016], [2.416, 9.982, 22.723], [9.989, 10.02, 20.441], [5.179, 1.233, 24.483], [7.475, 1.477, 18.903], [5.056, 9.833, 20.446], [7.99, 8.224, 24.544], [6.259, 4.918, 20.942], [7.665, 2.983, 22.73], [2.739, 8.235, 24.541], [1.099, 1.212, 20.751], [3.886, 2.983, 24.121], [1.009, 8.273, 20.881], [1.3, 1.231, 23.017], [9.01, 1.348, 20.49], [2.739, 1.23, 24.542], [0.258, 8.156, 16.49], [-0.112, 9.983, 22.531], [5.18, 8.232, 24.487], [7.595, 8.097, 18.989], [9.928, 2.943, 17.159], [2.739, 4.735, 24.552], [3.888, 6.482, 24.12], [10.271, 6.451, 20.402], [5.139, 9.977, 22.528], [3.466, 1.183, 16.922], [8.778, 3.265, 18.823], [3.735, 8.138, 20.433], [-0.105, 6.477, 22.537], [3.613, 5.692, 19.363], [-0.07, 1.226, 24.49], [7.662, 9.979, 22.734], [9.614, 6.281, 16.546], [8.458, 10.021, 18.882], [7.161, 8.26, 15.063], [8.578, 9.497, 14.504], [8.904, 4.134, 15.912], [0.56, 6.148, 14.768], [7.692, 8.499, 9.796], [4.668, 10.014, 13.53], [6.085, 5.52, 11.97], [9.683, 10.031, 16.912], [3.701, 4.258, 13.747], [7.349, 4.339, 14.491], [10.368, 6.37, 12.893], [7.957, 6.43, 14.772], [2.316, 4.871, 15.206], [6.494, 7.607, 11.378], [5.776, 9.12, 18.625], [6.365, 8.558, 13.223], [2.071, 1.023, 15.262], [0.79, 1.348, 17.052], [5.903, 3.536, 15.784], [1.869, 8.063, 15.343], [3.27, 2.852, 18.98], [0.263, 8.372, 13.381], [3.167, 6.644, 15.205], [2.824, 9.578, 14.461], [8.935, 7.117, 11.473], [4.838, 3.021, 11.606], [4.586, 9.973, 17.254], [8.59, 1.445, 17.069], [0.798, 4.665, 16.932], [4.881, 2.874, 17.325], [5.496, 9.374, 15.567]]}, "notes_on_the_results": {"known_limit": "Where our DFT code holds a lanthanide's 4f shell in the core, it uses pslibrary's PAW files with an added f projector. That projector was set by agreement with VASP, so a repeat in VASP isn't wholly independent. "}, "run_times": ["melt and quench of 2 cells with the learned potential PET-MAD, 64 runs (177 atoms): 2,281 to 5,021 s each on 4 vCPUs (AMD EPYC, Intel Xeon).", "r²SCAN relaxation in our DFT code, 128 runs (177 atoms): 111 to 1,542 s each on 16 vCPUs (AMD EPYC, Intel Xeon).", "HSE06 single point in our DFT code, 4 runs (177 atoms): 526 to 774 s each on 16 vCPUs (AMD EPYC)."]}